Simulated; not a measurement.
{"formula": "V6CoIr5", "space_group": "C2/m", "property": "electric field gradients and quadrupole couplings", "method": {"name": "r²SCAN", "program": "dft", "known_error": "These runs use the DFT code's usual PAW data, as the ground state did."}, "notes": ["The gradients are for atoms at rest. Vzz is the tensor's principal value of largest size. A coupling is the size of eQVzz/h, for the isotope's tabulated quadrupole moment Q (Stone, IAEA, INDC(NDS)-0833, 2021). A site's number counts its element's sites in the structure's order.", "Spin–orbit coupling is left out, which can move the gradients at and beside Ir. In our tests it moved some heavy elements' by next to nothing, and Bi's in Bi₂Se₃ by over half.", "The gradients are those of the magnetic state, whose order, uneven filling of the orbitals or slight distortion can give a site a gradient or an asymmetry that the structure's symmetry forbids. Where it makes a site's atoms differ, the largest is given. An NQR line leaves out the hyperfine field of that order, which would split it.", "The remaining notes are on the crystal's structure and ground state.", "r²SCAN puts the magnetic metals Cr, Fe and Co too low in energy beside many of their compounds, so one that has been made can seem unstable, most of all where that element is among its competing phases.", "r²SCAN can give a metal moments that are too large, or that the real one lacks, and can choose the wrong order."], "caution": "Some of these results are doubtful; see the notes after them.", "values": {"sites": {"V1": {"Vzz_1e21_V_per_m2": -2.16, "asymmetry": 0.49, "isotope": "51V", "quadrupole_coupling_size_MHz": 2.71, "highest_NQR_line_MHz": 0.567}, "V2": {"Vzz_1e21_V_per_m2": 1.98, "asymmetry": 0.59, "isotope": "51V", "quadrupole_coupling_size_MHz": 2.48, "highest_NQR_line_MHz": 0.513}, "V3": {"Vzz_1e21_V_per_m2": 0.86, "asymmetry": 0.82, "isotope": "51V", "quadrupole_coupling_size_MHz": 1.08, "highest_NQR_line_MHz": 0.215}, "Co": {"Vzz_1e21_V_per_m2": -1.74, "asymmetry": 0.73, "isotope": "59Co", "quadrupole_coupling_size_MHz": 17.7, "highest_NQR_line_MHz": 3.58}, "Ir1": {"Vzz_1e21_V_per_m2": 8.02, "asymmetry": 0.49, "Vzz_axis": "at 21° to its shortest bond (to V)", "isotope": "191Ir", "quadrupole_coupling_size_MHz": 158, "highest_NQR_line_MHz": 82.2}, "Ir2": {"Vzz_1e21_V_per_m2": 6.14, "asymmetry": 0.16, "Vzz_axis": "at 53° to its shortest bond (to V)", "isotope": "191Ir", "quadrupole_coupling_size_MHz": 121, "highest_NQR_line_MHz": 60.8}, "Ir3": {"Vzz_1e21_V_per_m2": 6.71, "asymmetry": 0.13, "Vzz_axis": "towards a neighbouring V", "isotope": "191Ir", "quadrupole_coupling_size_MHz": 132, "highest_NQR_line_MHz": 66.4}}}, "structure": {"cell": {"a": 13.512, "b": 3.973, "c": 7.03, "beta": 121.16}, "sites": [["V", "4i", 0.1487, 0, 0.9057], ["V", "4i", 0.1789, 0, 0.4282], ["V", "4i", 0.4738, 0, 0.7316], ["Co", "2a", 0, 0, 0], ["Ir", "2c", 0, 0, 0.5], ["Ir", "4i", 0.3339, 0, 0.3048], ["Ir", "4i", 0.3353, 0, 0.8652]], "relaxed_in": "r²SCAN", "starting_structure": "a calculated one from the Alexandria database"}, "ground_state": {"method": "r²SCAN", "program": "dft", "energy_above_hull_meV_per_atom": 49, "magnetic_order": "ferrimagnetic"}, "notes_on_the_results": {"notes": ["By Löwdin's projections in the DFT code, Ir1's d orbitals hold 7.94 electrons, and dxy + dx²−y² − (dxz + dyz)/2 − dz² is +0.05, with z along the axis of Vzz; Ir2's d orbitals hold 7.94 electrons, and dxy + dx²−y² − (dxz + dyz)/2 − dz² is 0.00, with z along the axis of Vzz; Ir3's d orbitals hold 7.93 electrons, and dxy + dx²−y² − (dxz + dyz)/2 − dz² is +0.02, with z along the axis of Vzz. These counts move charge from anions to cations, so they compare only between sites with like neighbours, and to about 0.03 electron. A positive imbalance makes Vzz more positive, but uneven p orbitals, which aren't counted, often outweigh it.", "The gradient at Ir1, Ir2 and Ir3 is less sure than the known error says.", "At V1, V2, V3 and Co, a coarser mesh of k-points may change the gradient by up to a quarter, or by 0.04 × 10²¹ V/m² where it is small.", "Where the asymmetry is near 1, Vzz's sign and axis say little.", "The remaining notes are on the crystal's structure and ground state.", "The crystal's relaxation began in space group Immm with 12 atoms in the primitive cell, and didn't keep that symmetry."]}, "run_times": {"this_property": ["r²SCAN single point with electric field gradients (12 atoms, 1,152 k-points, spin-polarised): 2.7 min on 16 vCPUs (Intel Xeon).", "r²SCAN single point with electric field gradients on a coarser k-mesh as a check (12 atoms, 560 k-points, spin-polarised): 91 s on 16 vCPUs (Intel Xeon).", "r²SCAN single point (12 atoms, 640 k-points, spin-polarised): 86 s on 16 vCPUs (AMD EPYC).", "Together these used 90 vCPU-minutes."]}}